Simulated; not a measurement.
{"material": "amorphous B₀.₆Nb₀.₄O₁.₉ on 4H-SiC", "family": "amorphous insulators on GaN and silicon carbide", "design": {"channel": "4H-SiC", "host": "B", "guest": "Nb", "share": 0.4, "nitrogen": 0}, "what": "one periodic stack of amorphous B₀.₆Nb₀.₄O₁.₉ and 4H-SiC(0001), with two interfaces", "formula": "Nb15B23C120H24O84Si120", "method": "Quenched from the melt with the learned potential PET-MAD, and partly relaxed in r²SCAN with the channel's inner planes held. The barriers use this stack's line-up, HSE06 edges for the channel, and dielectric-dependent PBE0 edges for the vibrating glass. The channel is two mirrored halves, whose backs are capped with hydrogen and face each other across a gap.", "check_against_measurements": {"summary": "Barriers for holes were compared with 18 photoemission values from three groups, mostly of simple oxides on GaN. A change of insulator within one group's values was 0.63 eV off, against 1.03 eV for predicting no change, but among the metal oxides alone it was hardly better than predicting no change. Barriers for electrons failed the same check (1.6 eV off, no better than no change), and oxynitrides, the interface's own dipole and the other properties are unchecked.", "properties": {"barrier for holes": {"bar": "missed, with an error in a change of 0.63 eV, where 0.5 was allowed and predicting no change gives 1.03", "least_change_taken_as_resolved": "0.65 eV"}}, "failed": {"barrier for electrons": "an error in a change of 1.63 eV, against a bar of 0.50 and 1.60 for predicting no change"}}, "known_limit": "Against 12 measured cases on GaN and SiC, ten of this method's conduction edges were within about 0.8 eV, as often high as low. MgO's was about 3 eV too low, and that of an oxide of Al and Ti 1.5 eV too high. So a change in the barrier for electrons between insulators was no better than predicting none.", "caveats": ["By our own rule, a cell is partly crystallised if its cations' strongest Bragg peak is over half a perfect crystal's. Glassy ones have 0.15 to 0.4 of it, and some lie between.", "The hybrid's gaps of these glasses can miss those of real films by about 2 eV either way. Silica's is 9.9 eV against a measured 8.9 (Afanas'ev and Stesmans, 2000), and MgO's barriers on GaN are 2.3 eV for holes and 0.1 for electrons, against a measured 1.2 and 2.8 (Supardan and colleagues, 2019)."], "quench_ps": 14.1, "partly_crystallised": false, "strongest_bragg_peak_of_the_cations": 0.229, "barriers_ev": {"electrons": 0.299, "holes": 2.815}, "r2scan_gap_at_one_k_point_ev": 1.842, "largest_force_left_ev_angstrom": 0.231, "structure_from_learned_potential": {"lattice_angstrom": [[9.228, 5.328, 0.0], [-9.228, 5.328, 0.0], [0.0, 0.0, 49.116]], "sites_fractional": [["Si", 0.9974, 0.5044, 0.5583], ["Si", 0.1702, 0.8349, 0.557], ["Si", 0.9967, 0.003, 0.5568], ["Si", 0.1686, 0.3354, 0.5583], ["Si", 0.3297, 0.6709, 0.5574], ["Si", 0.3317, 0.172, 0.5588], ["Si", 0.5014, 0.5084, 0.5594], ["Si", 0.6641, 0.8313, 0.5568], ["Si", 0.5015, 0.0021, 0.5583], ["Si", 0.6683, 0.3417, 0.5615], ["Si", 0.8311, 0.6695, 0.5552], ["Si", 0.834, 0.1632, 0.5587], ["C", 0.1635, 0.6665, 0.5442], ["C", 0.3355, 0.0049, 0.5457], ["C", 0.1651, 0.1685, 0.5447], ["C", 0.3328, 0.5042, 0.5457], ["C", 0.4983, 0.8349, 0.5447], ["C", 0.5013, 0.3385, 0.5468], ["C", 0.6651, 0.6676, 0.5436], ["C", 0.8302, 0.9993, 0.5439], ["C", 0.6691, 0.1721, 0.5474], ["C", 0.8318, 0.5011, 0.5448], ["C", 0.0028, 0.8377, 0.5454], ["C", 0.9994, 0.3356, 0.5469], ["Si", 0.1658, 0.6661, 0.5063], ["Si", 0.334, 0.0012, 0.507], ["Si", 0.1666, 0.1671, 0.5067], ["Si", 0.3334, 0.5007, 0.5071], ["Si", 0.4996, 0.8336, 0.5066], ["Si", 0.5008, 0.3346, 0.5078], ["Si", 0.6657, 0.6662, 0.5061], ["Si", 0.8326, 0.9999, 0.5062], ["Si", 0.6672, 0.1681, 0.5077], ["Si", 0.8324, 0.4992, 0.5067], ["Si", 0.0008, 0.8344, 0.5066], ["Si", 0.9998, 0.3337, 0.5074], ["C", 0.1667, 0.5, 0.494], ["C", 0.3333, 0.8333, 0.494], ["C", 0.1667, 1.0, 0.494], ["C", 0.3333, 0.3333, 0.494], ["C", 0.5, 0.6667, 0.494], ["C", 0.5, 0.1667, 0.494], ["C", 0.6667, 0.5, 0.494], ["C", 0.8333, 0.8333, 0.494], ["C", 0.6667, 1.0, 0.494], ["C", 0.8333, 0.3333, 0.494], ["C", 0.0, 0.6667, 0.494], ["C", 0.0, 0.1667, 0.494], ["Si", 0.1667, 0.5, 0.4554], ["Si", 0.3333, 0.8333, 0.4554], ["Si", 0.1667, 1.0, 0.4554], ["Si", 0.3333, 0.3333, 0.4554], ["Si", 0.5, 0.6667, 0.4554], ["Si", 0.5, 0.1667, 0.4554], ["Si", 0.6667, 0.5, 0.4554], ["Si", 0.8333, 0.8333, 0.4554], ["Si", 0.6667, 1.0, 0.4554], ["Si", 0.8333, 0.3333, 0.4554], ["Si", 0.0, 0.6667, 0.4554], ["Si", 0.0, 0.1667, 0.4554], ["C", 0.1667, 0.6667, 0.4426], ["C", 0.3333, 0.0, 0.4426], ["C", 0.1667, 0.1667, 0.4426], ["C", 0.3333, 0.5, 0.4426], ["C", 0.5, 0.8333, 0.4426], ["C", 0.5, 0.3333, 0.4426], ["C", 0.6667, 0.6667, 0.4426], ["C", 0.8333, 0.0, 0.4426], ["C", 0.6667, 0.1667, 0.4426], ["C", 0.8333, 0.5, 0.4426], ["C", 0.0, 0.8333, 0.4426], ["C", 0.0, 0.3333, 0.4426], ["Si", 0.1667, 0.6667, 0.4041], ["Si", 0.3333, 0.0, 0.4041], ["Si", 0.1667, 0.1667, 0.4041], ["Si", 0.3333, 0.5, 0.4041], ["Si", 0.5, 0.8333, 0.4041], ["Si", 0.5, 0.3333, 0.4041], ["Si", 0.6667, 0.6667, 0.4041], ["Si", 0.8333, 0.0, 0.4041], ["Si", 0.6667, 0.1667, 0.4041], ["Si", 0.8333, 0.5, 0.4041], ["Si", 0.0, 0.8333, 0.4041], ["Si", 0.0, 0.3333, 0.4041], ["C", 1.0, 0.5, 0.3915], ["C", 0.1667, 0.8333, 0.3915], ["C", 0.0, 0.0, 0.3915], ["C", 0.1667, 0.3333, 0.3915], ["C", 0.3333, 0.6667, 0.3915], ["C", 0.3333, 0.1667, 0.3915], ["C", 0.5, 0.5, 0.3915], ["C", 0.6667, 0.8333, 0.3915], ["C", 0.5, 1.0, 0.3915], ["C", 0.6667, 0.3333, 0.3915], ["C", 0.8333, 0.6667, 0.3915], ["C", 0.8333, 0.1667, 0.3915], ["Si", 1.0, 0.5, 0.3529], ["Si", 0.1667, 0.8333, 0.3529], ["Si", 0.0, 0.0, 0.3529], ["Si", 0.1667, 0.3333, 0.3529], ["Si", 0.3333, 0.6667, 0.3529], ["Si", 0.3333, 0.1667, 0.3529], ["Si", 0.5, 0.5, 0.3529], ["Si", 0.6667, 0.8333, 0.3529], ["Si", 0.5, 1.0, 0.3529], ["Si", 0.6667, 0.3333, 0.3529], ["Si", 0.8333, 0.6667, 0.3529], ["Si", 0.8333, 0.1667, 0.3529], ["C", 0.1667, 0.6667, 0.3401], ["C", 0.3333, 0.0, 0.3401], ["C", 0.1667, 0.1667, 0.3401], ["C", 0.3333, 0.5, 0.3401], ["C", 0.5, 0.8333, 0.3401], ["C", 0.5, 0.3333, 0.3401], ["C", 0.6667, 0.6667, 0.3401], ["C", 0.8333, 0.0, 0.3401], ["C", 0.6667, 0.1667, 0.3401], ["C", 0.8333, 0.5, 0.3401], ["C", 0.0, 0.8333, 0.3401], ["C", 0.0, 0.3333, 0.3401], ["H", 0.1667, 0.6667, 0.3183], ["H", 0.3333, 0.0, 0.3183], ["H", 0.1667, 0.1667, 0.3183], ["H", 0.3333, 0.5, 0.3183], ["H", 0.5, 0.8333, 0.3183], ["H", 0.5, 0.3333, 0.3183], ["H", 0.6667, 0.6667, 0.3183], ["H", 0.8333, 0.0, 0.3183], ["H", 0.6667, 0.1667, 0.3183], ["H", 0.8333, 0.5, 0.3183], ["H", 0.0, 0.8333, 0.3183], ["H", 0.0, 0.3333, 0.3183], ["Si", 0.004, 0.5083, 0.9998], ["Si", 0.1661, 0.831, 0.0014], ["Si", 0.9975, 0.9938, 0.9987], ["Si", 0.1653, 0.3337, 0.9993], ["Si", 0.3358, 0.6688, 0.0006], ["Si", 0.3367, 0.172, 0.9985], ["Si", 0.5008, 0.4994, 0.002], ["Si", 0.6618, 0.8315, 0.999], ["Si", 0.502, 0.0043, 0.9999], ["Si", 0.6674, 0.3336, 0.0013], ["Si", 0.8321, 0.6678, 0.0019], ["Si", 0.833, 0.1669, 0.0005], ["C", 0.1696, 0.6676, 0.0138], ["C", 0.333, 0.0026, 0.0116], ["C", 0.1654, 0.1658, 0.011], ["C", 0.3317, 0.499, 0.0128], ["C", 0.5002, 0.8366, 0.0128], ["C", 0.5004, 0.3329, 0.0138], ["C", 0.6654, 0.6684, 0.0134], ["C", 0.8323, 0.9983, 0.0117], ["C", 0.6677, 0.1672, 0.0136], ["C", 0.8346, 0.501, 0.0129], ["C", 0.0007, 0.8332, 0.0138], ["C", 0.0006, 0.3371, 0.0116], ["Si", 0.1671, 0.6666, 0.0517], ["Si", 0.3334, 0.0009, 0.0508], ["Si", 0.1665, 0.1663, 0.0505], ["Si", 0.3326, 0.4995, 0.0513], ["Si", 0.5003, 0.8342, 0.0512], ["Si", 0.4998, 0.3328, 0.0516], ["Si", 0.6664, 0.6674, 0.0515], ["Si", 0.8329, 0.9992, 0.0507], ["Si", 0.6667, 0.1664, 0.0516], ["Si", 0.8337, 0.5001, 0.0514], ["Si", 0.0003, 0.8338, 0.0517], ["Si", 0.0003, 0.3344, 0.0509], ["C", 0.1667, 0.5, 0.064], ["C", 0.3333, 0.8333, 0.064], ["C", 0.1667, 1.0, 0.064], ["C", 0.3333, 0.3333, 0.064], ["C", 0.5, 0.6667, 0.064], ["C", 0.5, 0.1667, 0.064], ["C", 0.6667, 0.5, 0.064], ["C", 0.8333, 0.8333, 0.064], ["C", 0.6667, 1.0, 0.064], ["C", 0.8333, 0.3333, 0.064], ["C", 0.0, 0.6667, 0.064], ["C", 0.0, 0.1667, 0.064], ["Si", 0.1667, 0.5, 0.1025], ["Si", 0.3333, 0.8333, 0.1025], ["Si", 0.1667, 1.0, 0.1025], ["Si", 0.3333, 0.3333, 0.1025], ["Si", 0.5, 0.6667, 0.1025], ["Si", 0.5, 0.1667, 0.1025], ["Si", 0.6667, 0.5, 0.1025], ["Si", 0.8333, 0.8333, 0.1025], ["Si", 0.6667, 1.0, 0.1025], ["Si", 0.8333, 0.3333, 0.1025], ["Si", 0.0, 0.6667, 0.1025], ["Si", 0.0, 0.1667, 0.1025], ["C", 0.1667, 0.6667, 0.1154], ["C", 0.3333, 0.0, 0.1154], ["C", 0.1667, 0.1667, 0.1154], ["C", 0.3333, 0.5, 0.1154], ["C", 0.5, 0.8333, 0.1154], ["C", 0.5, 0.3333, 0.1154], ["C", 0.6667, 0.6667, 0.1154], ["C", 0.8333, 0.0, 0.1154], ["C", 0.6667, 0.1667, 0.1154], ["C", 0.8333, 0.5, 0.1154], ["C", 0.0, 0.8333, 0.1154], ["C", 0.0, 0.3333, 0.1154], ["Si", 0.1667, 0.6667, 0.1538], ["Si", 0.3333, 0.0, 0.1538], ["Si", 0.1667, 0.1667, 0.1538], ["Si", 0.3333, 0.5, 0.1538], ["Si", 0.5, 0.8333, 0.1538], ["Si", 0.5, 0.3333, 0.1538], ["Si", 0.6667, 0.6667, 0.1538], ["Si", 0.8333, 0.0, 0.1538], ["Si", 0.6667, 0.1667, 0.1538], ["Si", 0.8333, 0.5, 0.1538], ["Si", 0.0, 0.8333, 0.1538], ["Si", 0.0, 0.3333, 0.1538], ["C", 1.0, 0.5, 0.1665], ["C", 0.1667, 0.8333, 0.1665], ["C", 0.0, 0.0, 0.1665], ["C", 0.1667, 0.3333, 0.1665], ["C", 0.3333, 0.6667, 0.1665], ["C", 0.3333, 0.1667, 0.1665], ["C", 0.5, 0.5, 0.1665], ["C", 0.6667, 0.8333, 0.1665], ["C", 0.5, 1.0, 0.1665], ["C", 0.6667, 0.3333, 0.1665], ["C", 0.8333, 0.6667, 0.1665], ["C", 0.8333, 0.1667, 0.1665], ["Si", 1.0, 0.5, 0.2051], ["Si", 0.1667, 0.8333, 0.2051], ["Si", 0.0, 0.0, 0.2051], ["Si", 0.1667, 0.3333, 0.2051], ["Si", 0.3333, 0.6667, 0.2051], ["Si", 0.3333, 0.1667, 0.2051], ["Si", 0.5, 0.5, 0.2051], ["Si", 0.6667, 0.8333, 0.2051], ["Si", 0.5, 1.0, 0.2051], ["Si", 0.6667, 0.3333, 0.2051], ["Si", 0.8333, 0.6667, 0.2051], ["Si", 0.8333, 0.1667, 0.2051], ["C", 0.1667, 0.6667, 0.2179], ["C", 0.3333, 0.0, 0.2179], ["C", 0.1667, 0.1667, 0.2179], ["C", 0.3333, 0.5, 0.2179], ["C", 0.5, 0.8333, 0.2179], ["C", 0.5, 0.3333, 0.2179], ["C", 0.6667, 0.6667, 0.2179], ["C", 0.8333, 0.0, 0.2179], ["C", 0.6667, 0.1667, 0.2179], ["C", 0.8333, 0.5, 0.2179], ["C", 0.0, 0.8333, 0.2179], ["C", 0.0, 0.3333, 0.2179], ["H", 0.1667, 0.6667, 0.2397], ["H", 0.3333, 0.0, 0.2397], ["H", 0.1667, 0.1667, 0.2397], ["H", 0.3333, 0.5, 0.2397], ["H", 0.5, 0.8333, 0.2397], ["H", 0.5, 0.3333, 0.2397], ["H", 0.6667, 0.6667, 0.2397], ["H", 0.8333, 0.0, 0.2397], ["H", 0.6667, 0.1667, 0.2397], ["H", 0.8333, 0.5, 0.2397], ["H", 0.0, 0.8333, 0.2397], ["H", 0.0, 0.3333, 0.2397], ["O", 0.1327, 0.8852, 0.8145], ["O", 0.3385, 0.2463, 0.7006], ["O", 0.9342, 0.3211, 0.7443], ["Nb", 0.7722, 0.0832, 0.8343], ["B", 0.9984, 0.8567, 0.8039], ["Nb", 0.3993, 0.3684, 0.9389], ["O", 0.4803, 0.9212, 0.6842], ["O", 0.7849, 0.4431, 0.6452], ["B", 0.2207, 0.7019, 0.6548], ["O", 0.9898, 0.5235, 0.5923], ["O", 0.289, 0.3729, 0.7342], ["O", 0.7323, 0.6281, 0.7512], ["B", 0.3311, 0.8958, 0.692], ["B", 0.2685, 0.9534, 0.799], ["O", 0.2904, 0.8762, 0.8803], ["O", 0.3475, 0.6738, 0.9675], ["O", 0.1674, 0.0957, 0.6365], ["Nb", 0.0162, 0.0209, 0.748], ["O", 0.9942, 0.8876, 0.778], ["O", 0.3584, 0.1966, 0.965], ["O", 0.2109, 0.2727, 0.9227], ["O", 0.4462, 0.7816, 0.785], ["O", 0.9273, 0.0929, 0.7709], ["O", 0.6379, 0.8158, 0.9659], ["B", 0.2554, 0.7616, 0.6037], ["O", 0.5308, 0.2399, 0.6784], ["O", 0.0899, 0.1618, 0.718], ["B", 0.1143, 0.2837, 0.9393], ["B", 0.3909, 0.1627, 0.6892], ["B", 0.5518, 0.9928, 0.6167], ["O", 0.6871, 0.3692, 0.5948], ["O", 0.9761, 0.0057, 0.5901], ["O", 0.2746, 0.8645, 0.776], ["Nb", 0.4849, 0.7364, 0.9375], ["O", 0.4357, 0.5565, 0.9235], ["O", 0.834, 0.1675, 0.9676], ["B", 0.8553, 0.2142, 0.9414], ["Nb", 0.9818, 0.9237, 0.6422], ["B", 0.8903, 0.0516, 0.6041], ["O", 0.52, 0.3203, 0.9213], ["O", 0.1684, 0.6233, 0.8444], ["O", 0.988, 0.9675, 0.9658], ["B", 0.3602, 0.8964, 0.9047], ["O", 0.2205, 0.0894, 0.7524], ["B", 0.5861, 0.8203, 0.7924], ["O", 0.357, 0.7831, 0.9183], ["O", 0.163, 0.5667, 0.7192], ["O", 0.9452, 0.2011, 0.814], ["O", 0.8353, 0.6753, 0.9691], ["O", 0.6502, 0.9153, 0.8132], ["O", 0.3332, 0.1016, 0.7947], ["O", 0.1713, 0.5554, 0.6547], ["O", 0.3141, 0.0195, 0.6877], ["Nb", 0.2714, 0.2852, 0.6206], ["O", 0.9858, 0.26, 0.9292], ["O", 0.4206, 0.3116, 0.7673], ["O", 0.7756, 0.7561, 0.8642], ["B", 0.2369, 0.2491, 0.7165], ["O", 0.6609, 0.8178, 0.5894], ["O", 0.9865, 0.7391, 0.6334], ["O", 0.8826, 0.8016, 0.8211], ["O", 0.2223, 0.7685, 0.6782], ["Nb", 0.9243, 0.8043, 0.9389], ["Nb", 0.1156, 0.4239, 0.7497], ["O", 0.662, 0.7688, 0.7786], ["B", 0.325, 0.1663, 0.7715], ["Nb", 0.8719, 0.5716, 0.6144], ["Nb", 0.5623, 0.1779, 0.9399], ["B", 0.0039, 0.2079, 0.7893], ["O", 0.322, 0.185, 0.5913], ["O", 0.485, 0.5541, 0.7577], ["O", 0.0203, 0.696, 0.9295], ["O", 0.15, 0.8061, 0.9681], ["O", 0.3172, 0.6891, 0.5908], ["O", 0.358, 0.5198, 0.6324], ["Nb", 0.1865, 0.7896, 0.8481], ["Nb", 0.1589, 0.7128, 0.7381], ["O", 0.7131, 0.6953, 0.6343], ["O", 0.871, 0.0156, 0.6306], ["O", 0.5105, 0.0234, 0.9665], ["O", 0.1341, 0.3179, 0.7814], ["O", 0.435, 0.0329, 0.915], ["O", 0.5553, 0.8815, 0.6281], ["B", 0.5082, 0.827, 0.674], ["O", 0.9667, 0.9621, 0.9114], ["O", 0.9924, 0.7469, 0.8583], ["O", 0.6327, 0.8719, 0.9115], ["O", 0.8232, 0.0378, 0.8688], ["O", 0.8781, 0.8544, 0.7301], ["O", 0.5897, 0.1153, 0.6322], ["O", 0.3138, 0.8673, 0.7219], ["O", 0.4998, 0.9948, 0.5912], ["B", 0.884, 0.7648, 0.848], ["O", 0.1862, 0.823, 0.59], ["O", 0.3561, 0.901, 0.8175], ["O", 0.4992, 0.4911, 0.969], ["O", 0.827, 0.6693, 0.5882], ["O", 0.8409, 0.1357, 0.5919], ["B", 0.6274, 0.6514, 0.7625], ["O", 0.66, 0.3195, 0.9684], ["Nb", 0.5968, 0.2857, 0.6423], ["B", 0.4038, 0.4106, 0.7529], ["B", 0.0666, 0.6752, 0.9544], ["O", 0.4616, 0.3392, 0.6346], ["O", 0.7565, 0.7164, 0.9199], ["B", 0.3644, 0.8384, 0.7926], ["O", 0.5023, 0.5318, 0.5921], ["O", 0.6872, 0.1794, 0.8407], ["O", 0.7408, 0.2048, 0.9268], ["O", 0.1755, 0.3285, 0.5913], ["O", 0.1516, 0.3245, 0.6465], ["O", 0.9713, 0.6946, 0.7356], ["O", 0.1425, 0.5905, 0.7691], ["B", 0.86, 0.7227, 0.739], ["B", 0.2255, 0.4723, 0.6453], ["O", 0.9637, 0.9149, 0.6764], ["Nb", 0.5584, 0.6952, 0.6215], ["Nb", 0.7918, 0.8836, 0.8929], ["O", 0.1703, 0.3351, 0.9654], ["O", 0.5242, 0.7224, 0.6672], ["O", 0.019, 0.5415, 0.9662], ["O", 0.264, 0.78, 0.631]]}, "structure_after_r2scan": {"lattice_angstrom": [[9.228, 5.328, 0.0], [-9.228, 5.328, 0.0], [0.0, 0.0, 49.116]], "sites_fractional": [["Si", 0.9963, 0.5025, 0.5583], ["Si", 0.1701, 0.8327, 0.5574], ["Si", 0.9968, 0.0006, 0.5566], ["Si", 0.1675, 0.3321, 0.5581], ["Si", 0.3292, 0.6686, 0.5574], ["Si", 0.3308, 0.1684, 0.5582], ["Si", 0.4992, 0.503, 0.5586], ["Si", 0.662, 0.8276, 0.557], ["Si", 0.5012, 0.0006, 0.5578], ["Si", 0.6684, 0.3414, 0.5606], ["Si", 0.8316, 0.6684, 0.5549], ["Si", 0.8332, 0.1602, 0.559], ["C", 0.1632, 0.6645, 0.5444], ["C", 0.3348, 0.0022, 0.5457], ["C", 0.1646, 0.166, 0.5444], ["C", 0.3317, 0.5019, 0.5457], ["C", 0.4977, 0.8331, 0.5448], ["C", 0.5001, 0.3351, 0.5463], ["C", 0.6642, 0.6651, 0.5438], ["C", 0.829, 0.9962, 0.5442], ["C", 0.6692, 0.1705, 0.5475], ["C", 0.8322, 0.5006, 0.5445], ["C", 0.0034, 0.8361, 0.5454], ["C", 0.9983, 0.3333, 0.5472], ["Si", 0.1657, 0.6657, 0.5064], ["Si", 0.3337, 0.0006, 0.507], ["Si", 0.1664, 0.1667, 0.5065], ["Si", 0.333, 0.5004, 0.507], ["Si", 0.4995, 0.8331, 0.5066], ["Si", 0.5006, 0.3339, 0.5074], ["Si", 0.6656, 0.6659, 0.5061], ["Si", 0.8321, 0.9992, 0.5064], ["Si", 0.6674, 0.1679, 0.5077], ["Si", 0.8327, 0.4992, 0.5065], ["Si", 0.0013, 0.8343, 0.5066], ["Si", 0.9995, 0.3333, 0.5075], ["C", 0.1667, 0.5, 0.494], ["C", 0.3333, 0.8333, 0.494], ["C", 0.1667, 1.0, 0.494], ["C", 0.3333, 0.3333, 0.494], ["C", 0.5, 0.6667, 0.494], ["C", 0.5, 0.1667, 0.494], ["C", 0.6667, 0.5, 0.494], ["C", 0.8333, 0.8333, 0.494], ["C", 0.6667, 1.0, 0.494], ["C", 0.8333, 0.3333, 0.494], ["C", 0.0, 0.6667, 0.494], ["C", 0.0, 0.1667, 0.494], ["Si", 0.1667, 0.5, 0.4554], ["Si", 0.3333, 0.8333, 0.4554], ["Si", 0.1667, 1.0, 0.4554], ["Si", 0.3333, 0.3333, 0.4554], ["Si", 0.5, 0.6667, 0.4554], ["Si", 0.5, 0.1667, 0.4554], ["Si", 0.6667, 0.5, 0.4554], ["Si", 0.8333, 0.8333, 0.4554], ["Si", 0.6667, 1.0, 0.4554], ["Si", 0.8333, 0.3333, 0.4554], ["Si", 0.0, 0.6667, 0.4554], ["Si", 0.0, 0.1667, 0.4554], ["C", 0.1667, 0.6667, 0.4426], ["C", 0.3333, 0.0, 0.4426], ["C", 0.1667, 0.1667, 0.4426], ["C", 0.3333, 0.5, 0.4426], ["C", 0.5, 0.8333, 0.4426], ["C", 0.5, 0.3333, 0.4426], ["C", 0.6667, 0.6667, 0.4426], ["C", 0.8333, 0.0, 0.4426], ["C", 0.6667, 0.1667, 0.4426], ["C", 0.8333, 0.5, 0.4426], ["C", 0.0, 0.8333, 0.4426], ["C", 0.0, 0.3333, 0.4426], ["Si", 0.1667, 0.6667, 0.4041], ["Si", 0.3333, 0.0, 0.4041], ["Si", 0.1667, 0.1667, 0.4041], ["Si", 0.3333, 0.5, 0.4041], ["Si", 0.5, 0.8333, 0.4041], ["Si", 0.5, 0.3333, 0.4041], ["Si", 0.6667, 0.6667, 0.4041], ["Si", 0.8333, 0.0, 0.4041], ["Si", 0.6667, 0.1667, 0.4041], ["Si", 0.8333, 0.5, 0.4041], ["Si", 0.0, 0.8333, 0.4041], ["Si", 0.0, 0.3333, 0.4041], ["C", 1.0, 0.5, 0.3915], ["C", 0.1667, 0.8333, 0.3915], ["C", 0.0, 0.0, 0.3915], ["C", 0.1667, 0.3333, 0.3915], ["C", 0.3333, 0.6667, 0.3915], ["C", 0.3333, 0.1667, 0.3915], ["C", 0.5, 0.5, 0.3915], ["C", 0.6667, 0.8333, 0.3915], ["C", 0.5, 1.0, 0.3915], ["C", 0.6667, 0.3333, 0.3915], ["C", 0.8333, 0.6667, 0.3915], ["C", 0.8333, 0.1667, 0.3915], ["Si", 1.0, 0.5, 0.3529], ["Si", 0.1667, 0.8333, 0.3529], ["Si", 0.0, 0.0, 0.3529], ["Si", 0.1667, 0.3333, 0.3529], ["Si", 0.3333, 0.6667, 0.3529], ["Si", 0.3333, 0.1667, 0.3529], ["Si", 0.5, 0.5, 0.3529], ["Si", 0.6667, 0.8333, 0.3529], ["Si", 0.5, 1.0, 0.3529], ["Si", 0.6667, 0.3333, 0.3529], ["Si", 0.8333, 0.6667, 0.3529], ["Si", 0.8333, 0.1667, 0.3529], ["C", 0.1667, 0.6667, 0.3401], ["C", 0.3333, 0.0, 0.3401], ["C", 0.1667, 0.1667, 0.3401], ["C", 0.3333, 0.5, 0.3401], ["C", 0.5, 0.8333, 0.3401], ["C", 0.5, 0.3333, 0.3401], ["C", 0.6667, 0.6667, 0.3401], ["C", 0.8333, 0.0, 0.3401], ["C", 0.6667, 0.1667, 0.3401], ["C", 0.8333, 0.5, 0.3401], ["C", 0.0, 0.8333, 0.3401], ["C", 0.0, 0.3333, 0.3401], ["H", 0.1667, 0.6667, 0.3183], ["H", 0.3333, 0.0, 0.3183], ["H", 0.1667, 0.1667, 0.3183], ["H", 0.3333, 0.5, 0.3183], ["H", 0.5, 0.8333, 0.3183], ["H", 0.5, 0.3333, 0.3183], ["H", 0.6667, 0.6667, 0.3183], ["H", 0.8333, 0.0, 0.3183], ["H", 0.6667, 0.1667, 0.3183], ["H", 0.8333, 0.5, 0.3183], ["H", 0.0, 0.8333, 0.3183], ["H", 0.0, 0.3333, 0.3183], ["Si", 0.0049, 0.5065, 0.9999], ["Si", 0.1659, 0.8298, 0.0013], ["Si", 0.9986, 0.9934, 0.9991], ["Si", 0.1658, 0.3326, 0.9994], ["Si", 0.3372, 0.6679, 1.0], ["Si", 0.337, 0.1708, 0.9986], ["Si", 0.5016, 0.4982, 0.0018], ["Si", 0.6635, 0.831, 0.999], ["Si", 0.5022, 0.0029, 0.9998], ["Si", 0.668, 0.332, 0.0009], ["Si", 0.8328, 0.6666, 0.0019], ["Si", 0.8335, 0.1655, 0.0005], ["C", 0.171, 0.6671, 0.0136], ["C", 0.3332, 0.0012, 0.0114], ["C", 0.1662, 0.1653, 0.0112], ["C", 0.3326, 0.4983, 0.0125], ["C", 0.5009, 0.8356, 0.0125], ["C", 0.5015, 0.332, 0.0136], ["C", 0.6661, 0.6673, 0.0133], ["C", 0.8332, 0.9977, 0.0118], ["C", 0.6684, 0.166, 0.0134], ["C", 0.835, 0.4996, 0.0127], ["C", 0.0012, 0.8322, 0.0139], ["C", 0.0009, 0.3356, 0.0117], ["Si", 0.1676, 0.6665, 0.0516], ["Si", 0.3332, 0.0005, 0.0508], ["Si", 0.1666, 0.1662, 0.0505], ["Si", 0.3327, 0.4995, 0.0511], ["Si", 0.5003, 0.834, 0.051], ["Si", 0.4999, 0.3326, 0.0515], ["Si", 0.6665, 0.6671, 0.0515], ["Si", 0.8329, 0.9989, 0.0508], ["Si", 0.6667, 0.1661, 0.0514], ["Si", 0.8337, 0.4996, 0.0513], ["Si", 0.0002, 0.8335, 0.0517], ["Si", 0.0003, 0.3341, 0.0509], ["C", 0.1667, 0.5, 0.064], ["C", 0.3333, 0.8333, 0.064], ["C", 0.1667, 1.0, 0.064], ["C", 0.3333, 0.3333, 0.064], ["C", 0.5, 0.6667, 0.064], ["C", 0.5, 0.1667, 0.064], ["C", 0.6667, 0.5, 0.064], ["C", 0.8333, 0.8333, 0.064], ["C", 0.6667, 1.0, 0.064], ["C", 0.8333, 0.3333, 0.064], ["C", 0.0, 0.6667, 0.064], ["C", 0.0, 0.1667, 0.064], ["Si", 0.1667, 0.5, 0.1025], ["Si", 0.3333, 0.8333, 0.1025], ["Si", 0.1667, 1.0, 0.1025], ["Si", 0.3333, 0.3333, 0.1025], ["Si", 0.5, 0.6667, 0.1025], ["Si", 0.5, 0.1667, 0.1025], ["Si", 0.6667, 0.5, 0.1025], ["Si", 0.8333, 0.8333, 0.1025], ["Si", 0.6667, 1.0, 0.1025], ["Si", 0.8333, 0.3333, 0.1025], ["Si", 0.0, 0.6667, 0.1025], ["Si", 0.0, 0.1667, 0.1025], ["C", 0.1667, 0.6667, 0.1154], ["C", 0.3333, 0.0, 0.1154], ["C", 0.1667, 0.1667, 0.1154], ["C", 0.3333, 0.5, 0.1154], ["C", 0.5, 0.8333, 0.1154], ["C", 0.5, 0.3333, 0.1154], ["C", 0.6667, 0.6667, 0.1154], ["C", 0.8333, 0.0, 0.1154], ["C", 0.6667, 0.1667, 0.1154], ["C", 0.8333, 0.5, 0.1154], ["C", 0.0, 0.8333, 0.1154], ["C", 0.0, 0.3333, 0.1154], ["Si", 0.1667, 0.6667, 0.1538], ["Si", 0.3333, 0.0, 0.1538], ["Si", 0.1667, 0.1667, 0.1538], ["Si", 0.3333, 0.5, 0.1538], ["Si", 0.5, 0.8333, 0.1538], ["Si", 0.5, 0.3333, 0.1538], ["Si", 0.6667, 0.6667, 0.1538], ["Si", 0.8333, 0.0, 0.1538], ["Si", 0.6667, 0.1667, 0.1538], ["Si", 0.8333, 0.5, 0.1538], ["Si", 0.0, 0.8333, 0.1538], ["Si", 0.0, 0.3333, 0.1538], ["C", 1.0, 0.5, 0.1665], ["C", 0.1667, 0.8333, 0.1665], ["C", 0.0, 0.0, 0.1665], ["C", 0.1667, 0.3333, 0.1665], ["C", 0.3333, 0.6667, 0.1665], ["C", 0.3333, 0.1667, 0.1665], ["C", 0.5, 0.5, 0.1665], ["C", 0.6667, 0.8333, 0.1665], ["C", 0.5, 1.0, 0.1665], ["C", 0.6667, 0.3333, 0.1665], ["C", 0.8333, 0.6667, 0.1665], ["C", 0.8333, 0.1667, 0.1665], ["Si", 1.0, 0.5, 0.2051], ["Si", 0.1667, 0.8333, 0.2051], ["Si", 0.0, 0.0, 0.2051], ["Si", 0.1667, 0.3333, 0.2051], ["Si", 0.3333, 0.6667, 0.2051], ["Si", 0.3333, 0.1667, 0.2051], ["Si", 0.5, 0.5, 0.2051], ["Si", 0.6667, 0.8333, 0.2051], ["Si", 0.5, 1.0, 0.2051], ["Si", 0.6667, 0.3333, 0.2051], ["Si", 0.8333, 0.6667, 0.2051], ["Si", 0.8333, 0.1667, 0.2051], ["C", 0.1667, 0.6667, 0.2179], ["C", 0.3333, 0.0, 0.2179], ["C", 0.1667, 0.1667, 0.2179], ["C", 0.3333, 0.5, 0.2179], ["C", 0.5, 0.8333, 0.2179], ["C", 0.5, 0.3333, 0.2179], ["C", 0.6667, 0.6667, 0.2179], ["C", 0.8333, 0.0, 0.2179], ["C", 0.6667, 0.1667, 0.2179], ["C", 0.8333, 0.5, 0.2179], ["C", 0.0, 0.8333, 0.2179], ["C", 0.0, 0.3333, 0.2179], ["H", 0.1667, 0.6667, 0.2397], ["H", 0.3333, 0.0, 0.2397], ["H", 0.1667, 0.1667, 0.2397], ["H", 0.3333, 0.5, 0.2397], ["H", 0.5, 0.8333, 0.2397], ["H", 0.5, 0.3333, 0.2397], ["H", 0.6667, 0.6667, 0.2397], ["H", 0.8333, 0.0, 0.2397], ["H", 0.6667, 0.1667, 0.2397], ["H", 0.8333, 0.5, 0.2397], ["H", 0.0, 0.8333, 0.2397], ["H", 0.0, 0.3333, 0.2397], ["O", 0.1654, 0.8577, 0.8076], ["O", 0.3227, 0.204, 0.6996], ["O", 0.9179, 0.3003, 0.7407], ["Nb", 0.7615, 0.0505, 0.8328], ["B", 0.0496, 0.8816, 0.8042], ["Nb", 0.4032, 0.364, 0.9392], ["O", 0.4871, 0.9227, 0.6735], ["O", 0.7794, 0.4417, 0.6465], ["B", 0.2172, 0.6811, 0.6549], ["O", 0.9867, 0.5211, 0.5923], ["O", 0.3219, 0.3616, 0.7339], ["O", 0.7925, 0.6208, 0.7516], ["B", 0.3659, 0.8758, 0.6909], ["B", 0.2966, 0.9222, 0.7903], ["O", 0.3491, 0.8783, 0.8749], ["O", 0.3517, 0.6724, 0.9667], ["O", 0.167, 0.082, 0.6363], ["Nb", 0.0102, 0.0223, 0.7489], ["O", 0.0441, 0.9437, 0.781], ["O", 0.357, 0.194, 0.965], ["O", 0.214, 0.27, 0.9231], ["O", 0.4868, 0.7608, 0.7793], ["O", 0.858, 0.0391, 0.7652], ["O", 0.6435, 0.816, 0.9657], ["B", 0.2527, 0.7539, 0.6043], ["O", 0.5286, 0.2108, 0.6811], ["O", 0.0944, 0.1717, 0.7201], ["B", 0.1159, 0.2797, 0.9395], ["B", 0.3906, 0.1284, 0.693], ["B", 0.5574, 0.0039, 0.6159], ["O", 0.69, 0.3754, 0.5937], ["O", 0.9772, 0.0032, 0.59], ["O", 0.3028, 0.8284, 0.7692], ["Nb", 0.494, 0.7327, 0.9371], ["O", 0.4418, 0.5516, 0.923], ["O", 0.8341, 0.1631, 0.9676], ["B", 0.8559, 0.2066, 0.9414], ["Nb", 0.9822, 0.9153, 0.6421], ["B", 0.8867, 0.0425, 0.6039], ["O", 0.5238, 0.3172, 0.9212], ["O", 0.2151, 0.6198, 0.8399], ["O", 0.9919, 0.9683, 0.9661], ["B", 0.3879, 0.8996, 0.9017], ["O", 0.2412, 0.1095, 0.7453], ["B", 0.6151, 0.7872, 0.7913], ["O", 0.3748, 0.7874, 0.9174], ["O", 0.1419, 0.4939, 0.7075], ["O", 0.8999, 0.1799, 0.8065], ["O", 0.8384, 0.6734, 0.969], ["O", 0.6616, 0.8697, 0.8143], ["O", 0.3537, 0.0678, 0.7842], ["O", 0.1602, 0.5347, 0.6526], ["O", 0.3307, 0.9866, 0.6974], ["Nb", 0.268, 0.2722, 0.6197], ["O", 0.9863, 0.252, 0.9292], ["O", 0.4577, 0.2987, 0.7641], ["O", 0.8388, 0.7625, 0.8664], ["B", 0.2522, 0.2127, 0.7225], ["O", 0.6511, 0.8097, 0.5899], ["O", 0.9792, 0.7294, 0.6334], ["O", 0.9477, 0.8439, 0.8238], ["O", 0.2287, 0.7445, 0.6798], ["Nb", 0.9392, 0.8043, 0.94], ["Nb", 0.0995, 0.3636, 0.7381], ["O", 0.698, 0.7342, 0.7805], ["B", 0.3512, 0.156, 0.765], ["Nb", 0.8607, 0.5621, 0.6137], ["Nb", 0.5648, 0.1729, 0.9395], ["B", 0.9457, 0.1587, 0.7823], ["O", 0.3206, 0.1765, 0.5909], ["O", 0.5419, 0.5425, 0.7519], ["O", 0.0266, 0.6893, 0.9292], ["O", 0.1469, 0.8033, 0.9678], ["O", 0.3178, 0.6842, 0.5913], ["O", 0.3473, 0.4941, 0.6321], ["Nb", 0.2402, 0.7888, 0.843], ["Nb", 0.1948, 0.667, 0.7264], ["O", 0.6987, 0.6591, 0.6324], ["O", 0.8613, 0.9957, 0.6301], ["O", 0.5101, 0.0203, 0.9662], ["O", 0.0859, 0.2331, 0.7729], ["O", 0.44, 0.033, 0.9133], ["O", 0.5581, 0.89, 0.6288], ["B", 0.5193, 0.8448, 0.6564], ["O", 0.9825, 0.9649, 0.9123], ["O", 0.0534, 0.7542, 0.8556], ["O", 0.6447, 0.8589, 0.9103], ["O", 0.8338, 0.0222, 0.8665], ["O", 0.9313, 0.8471, 0.7309], ["O", 0.6028, 0.1278, 0.6302], ["O", 0.378, 0.8115, 0.7174], ["O", 0.5004, 0.9905, 0.5909], ["B", 0.9474, 0.7842, 0.849], ["O", 0.1897, 0.8206, 0.5905], ["O", 0.3931, 0.8838, 0.8099], ["O", 0.5028, 0.4897, 0.9688], ["O", 0.8315, 0.6733, 0.5879], ["O", 0.837, 0.1276, 0.5922], ["B", 0.6774, 0.6327, 0.7613], ["O", 0.6612, 0.3161, 0.9679], ["Nb", 0.596, 0.2807, 0.6464], ["B", 0.4424, 0.4018, 0.7498], ["B", 0.0713, 0.6699, 0.9542], ["O", 0.457, 0.3208, 0.6358], ["O", 0.7744, 0.716, 0.92], ["B", 0.3998, 0.814, 0.7856], ["O", 0.495, 0.5164, 0.5916], ["O", 0.6478, 0.1141, 0.8405], ["O", 0.7416, 0.1968, 0.9264], ["O", 0.1728, 0.319, 0.591], ["O", 0.1352, 0.3008, 0.6448], ["O", 0.025, 0.6866, 0.7322], ["O", 0.189, 0.5523, 0.7564], ["B", 0.9166, 0.7133, 0.7381], ["B", 0.2125, 0.4481, 0.6441], ["O", 0.9572, 0.9035, 0.6762], ["Nb", 0.5514, 0.6731, 0.6202], ["Nb", 0.8128, 0.8794, 0.8928], ["O", 0.1707, 0.3336, 0.9654], ["O", 0.5099, 0.7157, 0.659], ["O", 0.0233, 0.5373, 0.9663], ["O", 0.2585, 0.7668, 0.632]]}, "definitions": "The barrier for holes is the channel's valence edge less the insulator's, and that for electrons is the insulator's conduction edge less the channel's. By our own rule, the glass's valence edge passes over one filled level for every 20 anions, which in oxides usually puts it 0.2 to 0.7 eV under the highest, and with nitrogen can put it further. Its conduction edge passes over up to as many empty levels that are spread over fewer than ten atoms.", "run_times": ["r²SCAN and HSE06 on the channel's crystal (8 atoms): 8 s on 16 vCPUs (Intel Xeon).", "melt, quench and vibrations of the glass with PET-MAD, 6 runs (116 atoms): 2,376 to 4,167 s each on 4 vCPUs (AMD EPYC).", "r²SCAN relaxation of the glass in the DFT code, 6 runs (116 atoms): 283 to 1,138 s each on 16 vCPUs (AMD EPYC, Intel Xeon).", "levels of the glass in the DFT code, once with HSE06 and twice with dielectric-dependent PBE0, 6 runs (116 atoms): 295 to 1,042 s each on 16 vCPUs (AMD EPYC, Intel Xeon).", "melt and quench of the insulator on the channel with PET-MAD, 10 runs (290 atoms): 1,034 to 2,126 s each on 16 vCPUs (AMD EPYC, Intel Xeon).", "r²SCAN relaxation of the stack in the DFT code, 10 runs (386 atoms): 298 to 836 s each on 16 vCPUs (AMD EPYC, Intel Xeon)."]}